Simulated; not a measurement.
{"series": "Ions by the loss of allyl from Si(allyl)X3, in the gas", "what_changes": "the ligand X", "about": "These values are gathered from the members' own records, and the series may have further members that aren't given here. A pair of members is compared in the methods that have both. The methods disagree on it if two put it in opposite orders, each by more than any stated margin, and it's otherwise too close to tell if one is within that margin. Signs are counted likewise. A percentage is null where the mean size is within the margin. Agreement between methods doesn't show that they're right.", "quantities": [{"quantity": "the threshold at 0 K of dissociative attachment, with the electron on what is lost, in eV", "methods_and_checks": ["A threshold is the least energy that an electron has to bring for the parts at rest, with no barrier or resonance calculated, and a negative one means that the step gives out energy. Single points in PySCF, in a triple-zeta basis with diffuse functions (quadruple zeta for CCSD(T)), on ωB97X-D3(BJ) structures, with a shared spin–orbit shift and, unless the value is vertical, zero-point energy. A member may never have been made. Each ion has the lowest form that any start reached. Other isomers weren't searched for, and may lie lower. Thresholds of attachment aren't checked against measurements."], "members": [{"member": "e⁻ + Si(allyl)H3 → SiH3 + allyl⁻ (X = H)", "ωB97M-V": 2.61, "PBE0-D3(BJ)": 2.48, "r²SCAN-D4": 2.33, "B2GP-PLYP-D3(BJ)": 2.56, "CCSD(T)": 2.59}, {"member": "e⁻ + Si(allyl)Me3 → SiMe3 + allyl⁻ (X = Me)", "ωB97M-V": 2.86, "PBE0-D3(BJ)": 2.68, "r²SCAN-D4": 2.55, "B2GP-PLYP-D3(BJ)": 2.77, "CCSD(T)": 2.83}, {"member": "e⁻ + Si(allyl)F3 → SiF3 + allyl⁻ (X = F)", "ωB97M-V": 3.19, "PBE0-D3(BJ)": 3.02, "r²SCAN-D4": 2.89, "B2GP-PLYP-D3(BJ)": 3.1, "CCSD(T)": 3.17}, {"member": "e⁻ + Si(allyl)Cl3 → SiCl3 + allyl⁻ (X = Cl)", "ωB97M-V": 2.88, "PBE0-D3(BJ)": 2.71, "r²SCAN-D4": 2.55, "B2GP-PLYP-D3(BJ)": 2.82, "CCSD(T)": 2.89}, {"member": "e⁻ + Si(allyl)(OMe)3 → Si(OMe)3 + allyl⁻ (X = OMe, methoxo)", "ωB97M-V": 3.04, "PBE0-D3(BJ)": 2.85, "r²SCAN-D4": 2.7, "B2GP-PLYP-D3(BJ)": 2.95}], "agreement": {"margin": 0.05, "all methods": {"on_each_member's_sign": {"agree": 5, "disagree": 0}, "on_each_pair's_order": {"agree": 9, "disagree": 0, "too_close_to_tell": 1}}, "PBE0-D3(BJ) against ωB97M-V": {"on_each_member's_sign": {"agree": 5, "disagree": 0}, "on_each_pair's_order": {"agree": 9, "disagree": 0, "too_close_to_tell": 1}, "mean_difference": -0.168, "mean_absolute_difference_as_percent_of_the_mean_size": 5.8, "mean_absolute_difference_in_changes_between_members_as_percent_of_their_mean_size": 9.7}, "r²SCAN-D4 against ωB97M-V": {"on_each_member's_sign": {"agree": 5, "disagree": 0}, "on_each_pair's_order": {"agree": 9, "disagree": 0, "too_close_to_tell": 1}, "mean_difference": -0.312, "mean_absolute_difference_as_percent_of_the_mean_size": 10.7, "mean_absolute_difference_in_changes_between_members_as_percent_of_their_mean_size": 11.2}, "B2GP-PLYP-D3(BJ) against ωB97M-V": {"on_each_member's_sign": {"agree": 5, "disagree": 0}, "on_each_pair's_order": {"agree": 9, "disagree": 0, "too_close_to_tell": 1}, "mean_difference": -0.076, "mean_absolute_difference_as_percent_of_the_mean_size": 2.6, "mean_absolute_difference_in_changes_between_members_as_percent_of_their_mean_size": 8.2}, "CCSD(T) against ωB97M-V": {"on_each_member's_sign": {"agree": 4, "disagree": 0}, "on_each_pair's_order": {"agree": 5, "disagree": 0, "too_close_to_tell": 1}, "mean_difference": -0.015, "mean_absolute_difference_as_percent_of_the_mean_size": 0.7, "mean_absolute_difference_in_changes_between_members_as_percent_of_their_mean_size": 6.8}}}, {"quantity": "the threshold at 0 K of dissociative ionisation, in eV", "methods_and_checks": ["A threshold is the least energy that an electron has to bring for the parts at rest, with no barrier or resonance calculated, and a negative one means that the step gives out energy. Single points in PySCF, in a triple-zeta basis with diffuse functions (quadruple zeta for CCSD(T)), on ωB97X-D3(BJ) structures, with a shared spin–orbit shift and, unless the value is vertical, zero-point energy. A member may never have been made. Each ion has the lowest form that any start reached. Other isomers weren't searched for, and may lie lower. The check that follows covers only the members that are marked as within it. On 16 measured thresholds of dissociative ionisation (of halomethanes, three hydrides and three carbonyls), ωB97M-V is off by a mean of 0.25 eV (2.1%), which passes the limit of 3% that was set beforehand, as do its trends."], "members": [{"member": "e⁻ + Si(allyl)H3 → SiH3⁺ + allyl + 2 e⁻ (X = H)", "ωB97M-V": 11.07, "PBE0-D3(BJ)": 11.1, "r²SCAN-D4": 11.01, "B2GP-PLYP-D3(BJ)": 11.04, "CCSD(T)": 11.16}, {"member": "e⁻ + Si(allyl)Me3 → SiMe3⁺ + allyl + 2 e⁻ (X = Me)", "ωB97M-V": 9.39, "PBE0-D3(BJ)": 9.31, "r²SCAN-D4": 9.18, "B2GP-PLYP-D3(BJ)": 9.4, "CCSD(T)": 9.56}, {"member": "e⁻ + Si(allyl)F3 → SiF3⁺ + allyl + 2 e⁻ (X = F)", "ωB97M-V": 12.68, "PBE0-D3(BJ)": 12.66, "r²SCAN-D4": 12.47, "B2GP-PLYP-D3(BJ)": 12.67, "CCSD(T)": 12.72}, {"member": "e⁻ + Si(allyl)Cl3 → SiCl3⁺ + allyl + 2 e⁻ (X = Cl)", "ωB97M-V": 11.12, "PBE0-D3(BJ)": 11.07, "r²SCAN-D4": 10.87, "B2GP-PLYP-D3(BJ)": 11.12, "CCSD(T)": 11.19}, {"member": "e⁻ + Si(allyl)(OMe)3 → Si(OMe)3⁺ + allyl + 2 e⁻ (X = OMe, methoxo)", "ωB97M-V": 9.48, "PBE0-D3(BJ)": 9.42, "r²SCAN-D4": 9.25, "B2GP-PLYP-D3(BJ)": 9.39}], "agreement": {"margin": 0.05, "all methods": {"on_each_member's_sign": {"agree": 5, "disagree": 0}, "on_each_pair's_order": {"agree": 8, "disagree": 1, "too_close_to_tell": 1}}, "PBE0-D3(BJ) against ωB97M-V": {"on_each_member's_sign": {"agree": 5, "disagree": 0}, "on_each_pair's_order": {"agree": 9, "disagree": 0, "too_close_to_tell": 1}, "mean_difference": -0.036, "mean_absolute_difference_as_percent_of_the_mean_size": 0.4, "mean_absolute_difference_in_changes_between_members_as_percent_of_their_mean_size": 3.2}, "r²SCAN-D4 against ωB97M-V": {"on_each_member's_sign": {"agree": 5, "disagree": 0}, "on_each_pair's_order": {"agree": 9, "disagree": 0, "too_close_to_tell": 1}, "mean_difference": -0.192, "mean_absolute_difference_as_percent_of_the_mean_size": 1.8, "mean_absolute_difference_in_changes_between_members_as_percent_of_their_mean_size": 4.9}, "B2GP-PLYP-D3(BJ) against ωB97M-V": {"on_each_member's_sign": {"agree": 5, "disagree": 0}, "on_each_pair's_order": {"agree": 8, "disagree": 0, "too_close_to_tell": 2}, "mean_difference": -0.024, "mean_absolute_difference_as_percent_of_the_mean_size": 0.3, "mean_absolute_difference_in_changes_between_members_as_percent_of_their_mean_size": 2.8}, "CCSD(T) against ωB97M-V": {"on_each_member's_sign": {"agree": 4, "disagree": 0}, "on_each_pair's_order": {"agree": 5, "disagree": 0, "too_close_to_tell": 1}, "mean_difference": 0.0925, "mean_absolute_difference_as_percent_of_the_mean_size": 0.8, "mean_absolute_difference_in_changes_between_members_as_percent_of_their_mean_size": 4.1}}}, {"quantity": "the threshold at 0 K of dissociative attachment, with the electron on what remains, in eV", "methods_and_checks": ["A threshold is the least energy that an electron has to bring for the parts at rest, with no barrier or resonance calculated, and a negative one means that the step gives out energy. Single points in PySCF, in a triple-zeta basis with diffuse functions (quadruple zeta for CCSD(T)), on ωB97X-D3(BJ) structures, with a shared spin–orbit shift and, unless the value is vertical, zero-point energy. A member may never have been made. Each ion has the lowest form that any start reached. Other isomers weren't searched for, and may lie lower. Thresholds of attachment aren't checked against measurements."], "members": [{"member": "e⁻ + Si(allyl)H3 → SiH3⁻ + allyl (X = H)", "ωB97M-V": 1.65, "PBE0-D3(BJ)": 1.57, "r²SCAN-D4": 1.4, "B2GP-PLYP-D3(BJ)": 1.78, "CCSD(T)": 1.69}, {"member": "e⁻ + Si(allyl)Me3 → SiMe3⁻ + allyl (X = Me)", "ωB97M-V": 2.42, "PBE0-D3(BJ)": 2.36, "r²SCAN-D4": 2.2, "B2GP-PLYP-D3(BJ)": 2.46, "CCSD(T)": 2.39}, {"member": "e⁻ + Si(allyl)F3 → SiF3⁻ + allyl (X = F)", "ωB97M-V": 1.13, "PBE0-D3(BJ)": 1.13, "r²SCAN-D4": 1.06, "B2GP-PLYP-D3(BJ)": 1.26, "CCSD(T)": 1.26}, {"member": "e⁻ + Si(allyl)Cl3 → SiCl3⁻ + allyl (X = Cl)", "ωB97M-V": 0.34, "PBE0-D3(BJ)": 0.32, "r²SCAN-D4": 0.2, "B2GP-PLYP-D3(BJ)": 0.44, "CCSD(T)": 0.45}, {"member": "e⁻ + Si(allyl)(OMe)3 → Si(OMe)3⁻ + allyl (X = OMe, methoxo)", "ωB97M-V": 1.99, "PBE0-D3(BJ)": 1.95, "r²SCAN-D4": 1.81, "B2GP-PLYP-D3(BJ)": 2.12}], "agreement": {"margin": 0.05, "all methods": {"on_each_member's_sign": {"agree": 5, "disagree": 0}, "on_each_pair's_order": {"agree": 10, "disagree": 0}}, "PBE0-D3(BJ) against ωB97M-V": {"on_each_member's_sign": {"agree": 5, "disagree": 0}, "on_each_pair's_order": {"agree": 10, "disagree": 0}, "mean_difference": -0.04, "mean_absolute_difference_as_percent_of_the_mean_size": 2.7, "mean_absolute_difference_in_changes_between_members_as_percent_of_their_mean_size": 4.0}, "r²SCAN-D4 against ωB97M-V": {"on_each_member's_sign": {"agree": 5, "disagree": 0}, "on_each_pair's_order": {"agree": 10, "disagree": 0}, "mean_difference": -0.172, "mean_absolute_difference_as_percent_of_the_mean_size": 11.4, "mean_absolute_difference_in_changes_between_members_as_percent_of_their_mean_size": 8.8}, "B2GP-PLYP-D3(BJ) against ωB97M-V": {"on_each_member's_sign": {"agree": 5, "disagree": 0}, "on_each_pair's_order": {"agree": 10, "disagree": 0}, "mean_difference": 0.106, "mean_absolute_difference_as_percent_of_the_mean_size": 7.0, "mean_absolute_difference_in_changes_between_members_as_percent_of_their_mean_size": 4.2}, "CCSD(T) against ωB97M-V": {"on_each_member's_sign": {"agree": 4, "disagree": 0}, "on_each_pair's_order": {"agree": 6, "disagree": 0}, "mean_difference": 0.0625, "mean_absolute_difference_as_percent_of_the_mean_size": 5.6, "mean_absolute_difference_in_changes_between_members_as_percent_of_their_mean_size": 8.1}}}]}